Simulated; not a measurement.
{"formula": "Ce(IO3)4", "space_group": "P4_2/n", "property": "band gap under pressure", "method": {"name": "r²SCAN+rVV10, from cells of slightly less and more volume with the shape and atoms relaxed, at 0 K", "program": "dft", "known_error": "In our tests of r²SCAN on nine mostly stiff crystals without moments, the gap's dE/d ln V was on average 1.0 eV from the measured one and its dE/dP 7 meV per GPa, though a soft crystal's error per GPa can be many times that."}, "notes": ["Its molecules, chains or layers are only weakly bound to one another, so the modulus, and any slope per GPa, is rough.", "The slopes leave out spin–orbit coupling, which can change them.", "The remaining notes are on the crystal's structure and ground state.", "The gap in r²SCAN+rVV10 is typically 20 to 30% too narrow, by our tests.", "With spin–orbit coupling a gap in r²SCAN+rVV10 is usually too narrow, so it needn't be nearer the real one than the gap without."], "caution": "Some of these results are doubtful; see the notes after them.", "values": {"gap_slope_with_pressure_meV_per_GPa": 28.2, "gap_slope_with_log_volume_eV": -0.94, "least_direct_gap_slope_with_log_volume_eV": -0.94, "hydrostatic_bulk_modulus_GPa": 33.3}, "structure": {"origin_choice": 2, "cell": {"a": 9.792, "c": 5.312}, "sites": [["Ce", "2a", 0.25, 0.25, 0.25], ["I", "8g", 0.0287, 0.7483, 0.2159], ["O", "8g", 0.055, 0.3357, 0.0486], ["O", "8g", 0.0926, 0.3255, 0.557], ["O", "8g", 0.1262, 0.8357, 0.7529]], "relaxed_in": "r²SCAN+rVV10", "starting_structure": "a measured one from the Crystallography Open Database"}, "ground_state": {"method": "r²SCAN+rVV10", "program": "dft", "energy_above_hull_meV_per_atom": 0, "band_gap_eV": 1.89, "band_gap_with_spin_orbit_eV": 1.76, "magnetic_order": "none"}, "notes_on_the_results": {"notes": ["With 2% less and more volume (steps of 0.02 in ln V), and the shape and atoms relaxed, the pressure changes by +0.71 and −0.62 GPa, which is a bulk modulus of 33.3 GPa. Each 1% of volume changes a by 0.44% and c by 0.13%.", "The r²SCAN+rVV10 gap changes by +20 meV when squeezed and by −17 meV when stretched, so dE/d ln V is −0.94 eV and dE/dP is 28.2 meV per GPa.", "The gap stays direct, so the least direct gap has nearly the same slope.", "Its elastic constants didn't settle whether the structure is mechanically stable, and these results are for it with its symmetry kept.", "A slope of under 1 eV in the volume is within the method's error, so even its sign is unsure.", "The remaining notes are on the crystal's structure and ground state.", "The ground state's band edges weren't searched for again with spin–orbit coupling, so its gap with that may be too wide."]}, "run_times": {"this_property": ["r²SCAN+rVV10 relaxation in a fixed cell, 5 runs (34 atoms, 72 k-points): from 12 s (1 step) to 65 s (7 steps) on 16 vCPUs, summing to 2.9 min.", "r²SCAN+rVV10 single point with band energies, 3 runs (34 atoms, 24 k-points, bands at 44 k-points): 12 to 27 s each on 16 vCPUs, summing to 51 s.", "Together these used 60 vCPU-minutes."]}}